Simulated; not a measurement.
{"formula": "Ag3Zn2F7", "space_group": "I4/mmm", "property": "Raman spectrum", "method": {"name": "harmonic modes at Γ, from force constants, Born charges and Raman tensors by perturbation theory in r²SCAN, with Placzek's formula for a powder's areas at 532 nm and 300 K, off resonance", "program": "The DFT code, with our own scripts for the modes, their symmetries and their areas", "known_error": "In our tests on 40 insulators, half of 110 measured Raman lines were met within 1.4%, and nine in ten within 7%; the line of largest area was the one that is measured strongest in 8 of 10 crystals (whose spectra we took from memory), and no efficiency was set against a measured one."}, "notes": ["Strongest means of largest area. Widths aren't calculated, and a narrow line may stand taller.", "Only a few kinds of bond are examined in naming a mode's motion, so it may also stretch others.", "Wavevectors q are in the reciprocal axes of the conventional cell.", "The remaining notes are on the crystal's structure and ground state.", "r²SCAN puts Cu's and Ag's filled d levels too high, so such a compound's gap is typically 1 to 2 eV too narrow, and can close."], "caution": "Some of these results are doubtful; see the notes after them.", "structure": {"cell": {"a": 3.99, "c": 19.925}, "sites": [["Ag", "2a", 0, 0, 0], ["Ag", "4e", 0, 0, 0.1856], ["Zn", "4e", 0, 0, 0.3991], ["F", "2b", 0, 0, 0.5], ["F", "4e", 0, 0, 0.2995], ["F", "8g", 0, 0.5, 0.0972]], "relaxed_in": "r²SCAN", "starting_structure": "a calculated one from the Alexandria database"}, "values": {"lines_allowed_by_symmetry": 10, "strongest_line_cm-1": 433, "strongest_line_percent_of_area": 33, "strongest_line_efficiency_1e-9_per_cm_per_sr": 4.5, "total_efficiency_1e-9_per_cm_per_sr": 14, "lines": [{"frequency_cm-1": 31, "symmetry": "Eg", "area_percent_of_strongest": null, "kinetic_energy_and_motion": "Ag 80%"}, {"frequency_cm-1": 75, "symmetry": "Eg", "area_percent_of_strongest": 33, "kinetic_energy_and_motion": "F 58%, Zn 24%, Ag 18%"}, {"frequency_cm-1": 82, "symmetry": "Eg", "area_percent_of_strongest": 41, "kinetic_energy_and_motion": "F 92%"}, {"frequency_cm-1": 109, "symmetry": "A1g", "area_percent_of_strongest": 14, "kinetic_energy_and_motion": "Ag 94%"}, {"frequency_cm-1": 119, "symmetry": "B1g", "area_percent_of_strongest": 10, "kinetic_energy_and_motion": "F 100%"}, {"frequency_cm-1": 147, "symmetry": "Eg", "area_percent_of_strongest": 46, "kinetic_energy_and_motion": "F 53%, Zn 47%"}, {"frequency_cm-1": 168, "symmetry": "A1g", "area_percent_of_strongest": 8, "kinetic_energy_and_motion": "Zn 59%, F 40%"}, {"frequency_cm-1": 279, "symmetry": "A1g", "area_percent_of_strongest": 51, "kinetic_energy_and_motion": "F 73%, Zn 23%"}, {"frequency_cm-1": 433, "symmetry": "A1g", "area_percent_of_strongest": 100, "kinetic_energy_and_motion": "F 85%, Zn 15%; stretches Zn–F"}, {"frequency_cm-1": 472, "symmetry": "Eg", "area_percent_of_strongest": 1, "kinetic_energy_and_motion": "F 87%; stretches Zn–F"}], "optical_modes_by_where_symmetry_allows_them": {"Raman": "4A1g + B1g + 5Eg", "infrared": "5A2u + 6Eu", "neither Raman nor infrared": "B2u"}, "mean_electronic_permittivity": 2.94}, "ground_state": {"method": "r²SCAN", "program": "dft", "energy_above_hull_meV_per_atom": 37, "magnetic_order": "none"}, "notes_on_the_results": {"notes": ["Its lines under 50 cm⁻¹ aren't counted among the strongest, in the shares or in the efficiencies. They lie close to the laser's own line, and their areas go nearly as the inverse square of an unsure frequency. As calculated, and in percent of the strongest line above 50 cm⁻¹, the area is 103 at 31 cm⁻¹.", "In the vibration at 433 cm⁻¹, with the largest move of an atom taken as 0.1 Å, the first-order changes of length include −0.02 to +0.12 Å for Zn–F (1.98 to 2.01 Å long, and changing most at 1.98) and −0.10 to 0.00 Å for Ag–F (2.27 to 2.66 Å long, and changing most at 2.27).", "For the three strongest lines above 50 cm⁻¹, the sites with at least 15% of the kinetic energy are: F2 (84%) and Zn (15%) in the A1g line at 433 cm⁻¹; F3 (67%) and Zn (23%) in the A1g line at 279 cm⁻¹; Zn (47%), F3 (36%) and F2 (17%) in the Eg line at 147 cm⁻¹. An element's sites are numbered in the structure's order.", "With a least direct gap of only 2.10 eV in r²SCAN, the Raman strengths are rough, and in our test a gap of 1.2 eV gave ZnO the wrong strongest line. They grow fast as a gap narrows, so any error in the gap shows in them, and a laser of 2.33 eV that is near the real gap, or above it, gives other strengths, by resonance.", "The polar mode at 26 cm⁻¹ is so soft that a small error in the forces would move it far.", "Its harmonic spectrum, by frozen waves, has a mode of 119i cm⁻¹ at q = (1/2, 1/2, 1/2), so the crystal may distort at 0 K, and all of this is for the undistorted structure."]}, "run_times": {"this_property": ["r²SCAN DFPT Γ-point phonons, permittivity and Born charges with their ground state (12 atoms, 100 k-points, further k-points of its own for the field's response): 55 s on 16 vCPUs (Intel Xeon).", "r²SCAN DFPT Raman tensors and χ⁽²⁾ with their ground state (12 atoms, 64 k-points, 432-point k-mesh for the density and further k-points of its own for the field's response): 1.8 min on 16 vCPUs (Intel Xeon).", "Together these used 43 vCPU-minutes."]}}